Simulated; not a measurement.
{"formula": "RuO(PO4)", "space_group": "C2/c", "property": "electric field gradients and quadrupole couplings", "method": {"name": "r²SCAN", "program": "dft", "known_error": "In our tests on 74 crystals, none a known magnet or with a U, 83 quadrupole couplings lay typically 10% from the measured ones, but small ones can be far off, and in four salts with nearly degenerate d orbitals Fe's Mössbauer splittings were mostly 1.6 to 3 times too large."}, "notes": ["The gradients are for atoms at rest. Vzz is the tensor's principal value of largest size. A coupling is the size of eQVzz/h, for the isotope's tabulated quadrupole moment Q (Stone, IAEA, INDC(NDS)-0833, 2021). A site's number counts its element's sites in the structure's order.", "The gradients are those of the magnetic state, whose order, uneven filling of the orbitals or slight distortion can give a site a gradient or an asymmetry that the structure's symmetry forbids. Where it makes a site's atoms differ, the largest is given. An NQR line leaves out the hyperfine field of that order, which would split it.", "The remaining notes are on the crystal's structure and ground state.", "r²SCAN can choose the wrong magnetic order, or give one to a crystal that really has none."], "caution": "The crystal's structure or ground state is in some doubt; see the notes after the results.", "structure": {"cell": {"a": 7.287, "b": 7.187, "c": 7.175, "beta": 119.74}, "sites": [["Ru", "4a", 0, 0, 0], ["P", "4e", 0, 0.3809, 0.25], ["O", "4e", 0, 0.9371, 0.25], ["O", "8f", -0.0084, 0.2623, 0.0668], ["O", "8f", 0.1903, 0.5114, 0.3423]], "relaxed_in": "r²SCAN", "starting_structure": "a calculated one from the Alexandria database"}, "values": {"sites": {"Ru": {"Vzz_1e21_V_per_m2": -13.3, "asymmetry": 0.07, "isotope": "101Ru", "quadrupole_coupling_size_MHz": 148, "highest_NQR_line_MHz": 44.4}, "P": {"Vzz_1e21_V_per_m2": -1.09, "asymmetry": 0.74}, "O1": {"Vzz_1e21_V_per_m2": 5.91, "asymmetry": 0.17, "Vzz_axis": "along c", "isotope": "17O", "quadrupole_coupling_size_MHz": 3.66, "highest_NQR_line_MHz": 1.09}, "O2": {"Vzz_1e21_V_per_m2": 11.1, "asymmetry": 0.07, "Vzz_axis": "at 19° to its shortest bond (to P)", "isotope": "17O", "quadrupole_coupling_size_MHz": 6.86, "highest_NQR_line_MHz": 2.06}, "O3": {"Vzz_1e21_V_per_m2": 11.9, "asymmetry": 0.47, "Vzz_axis": "at 18° to its shortest bond (to P)", "isotope": "17O", "quadrupole_coupling_size_MHz": 7.37, "highest_NQR_line_MHz": 2.13}}}, "ground_state": {"method": "r²SCAN", "program": "dft", "energy_above_hull_meV_per_atom": 7, "magnetic_order": "antiferromagnetic"}, "notes_on_the_results": {"notes": ["By Löwdin's projections, O1's p orbital along the axis of Vzz holds 1.49 electrons, and the two across it 1.62 each on average; O2's p orbital along the axis of Vzz holds 1.50 electrons, and the two across it 1.75 each on average; O3's p orbital along the axis of Vzz holds 1.49 electrons, and the two across it 1.76 each on average. These counts move charge from anions to cations, so they compare only between sites with like neighbours, and to about 0.03 electron. In our tests such counts followed large changes of a gradient, but not always those of about 10%.", "The remaining notes are on the crystal's structure and ground state.", "The crystal lies 7 meV per atom above another structure of this formula, one from our own calculations in space group C2/c too but with its atoms arranged differently.", "Without a U, the gap in r²SCAN of a compound with moments on an open d shell can be several times too narrow.", "The ground state leaves out spin–orbit coupling, which is strong on Ru, and can change or remove the moments, and with them the order and any gap."]}, "run_times": {"this_property": ["r²SCAN single point with electric field gradients (28 atoms, 120 k-points, spin-polarised): 18 s on 16 vCPUs (AMD EPYC).", "r²SCAN single point (28 atoms, 120 k-points, spin-polarised): 19 s on 16 vCPUs (AMD EPYC).", "Together these used 9.9 vCPU-minutes."]}}